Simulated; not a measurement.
{"formula": "Ti2V3B6", "space_group": "Cmmm", "property": "relaxed structure and formation energy", "method": {"name": "r²SCAN", "program": "dft", "known_error": "On alloys and other crystals with few anions or none in our tests, it missed measured formation enthalpies by 0.05 eV per atom and volumes by 1.5% on average. Its competing phases and elements may have used any of our builds. Put on one zero, their energies agreed within 0.13 meV per atom in nine of ten, but about one magnetic run in fifty ended in another state."}, "notes": ["A learned potential took the relaxation's first steps, and DFT finished it. No distortion of lower symmetry was looked for, except any that an order of spins or orbitals brings, so the crystal may be unstable against one.", "The hull is built from a list of measured and predicted phases of these elements, in the same method. Most of those were relaxed by a learned potential and then loosely by DFT, which in a few left the potential's cell as it was.", "In our tests the cohesive energies of 22 transition metals missed by 0.4 eV per atom on average, and a compound carries its elements' errors in proportion.", "The states at the Fermi level are averaged over about 0.1 eV.", "A label such as V1 counts that element's sites, in the structure's order.", "The formation energy is relative to ω-Ti (lower in r²SCAN than its usual form), bcc V and α-rhombohedral B.", "Our list of phases has no other structure of this formula, so none was compared."], "values": {"formation_energy_eV_per_atom": -0.908, "energy_above_hull_meV_per_atom": 62, "cohesive_energy_eV_per_atom": 6.41, "band_gap_eV": 0.0, "states_at_fermi_level_per_eV_per_atom": 0.24, "unenhanced_sommerfeld_coefficient_mJ_per_K2_per_mol_of_atoms": 0.58, "density_g_per_cm3": 5.17, "volume_Å3_per_atom": 9.15, "magnetic_order": "none", "dimensions_of_bonding": 3, "is_polar": false, "nearest_neighbours_Å": {"B–B": 1.72, "V–B": 2.26, "Ti–B": 2.28}, "neighbours": {"Ti": "7 B (2 at 2.28, 4 at 2.29 and 1 at 2.39 Å), 6 V (4 at 2.76 and 2 at 2.93 Å) and 4 Ti (2 at 2.99 and 2 at 3.11 Å)", "V1": "12 B (8 at 2.32 and 4 at 2.36 Å), 4 Ti at 2.93 Å and 4 V (2 at 2.99 and 2 at 3.11 Å)", "V2": "7 B (4 at 2.26, 2 at 2.27 and 1 at 2.46 Å), 4 Ti at 2.76 Å and 6 V (2 at 2.77, 2 at 2.99 and 2 at 3.11 Å)", "B1": "2 B at 1.79 Å (113° apart), 6 V (4 at 2.26 and 2 at 2.27 Å) and 1 Ti at 2.39 Å", "B2": "2 B at 1.75 Å (117° apart), 4 Ti at 2.29 Å and 3 V (2 at 2.36 and 1 at 2.46 Å)", "B3": "3 B (1 at 1.72 and 2 at 1.75 Å), 2 Ti at 2.28 Å and 4 V at 2.32 Å"}, "lowest_mixture_of_other_formulas": [{"formula": "TiB2", "space_group": "P6/mmm", "share_of_atoms": 0.545, "formation_energy_eV_per_atom": -1.115, "structure_is_from": "the Materials Project"}, {"formula": "V3B2", "space_group": "P4/mbm", "share_of_atoms": 0.455, "formation_energy_eV_per_atom": -0.796, "structure_is_from": "the Materials Project"}], "energy_above_that_mixture_meV_per_atom": 62}, "structure": {"cell": {"a": 2.993, "b": 21.623, "c": 3.111}, "sites": [["Ti", "4i", 0, 0.3833, 0], ["V", "2a", 0, 0, 0], ["V", "4j", 0, 0.196, 0.5], ["B", "4i", 0, 0.2727, 0], ["B", "4j", 0, 0.082, 0.5], ["B", "4j", 0, 0.4602, 0.5]], "relaxed_in": "r²SCAN", "before_relaxation": {"source": "a calculated one from the Open Quantum Materials Database", "space_group": "Cmmm", "cell": {"a": 2.997, "b": 21.662, "c": 3.115}, "sites": [["Ti", "4i", 0, 0.3829, 0], ["V", "2a", 0, 0, 0], ["V", "4j", 0, 0.1957, 0.5], ["B", "4i", 0, 0.2725, 0], ["B", "4j", 0, 0.0819, 0.5], ["B", "4j", 0, 0.4602, 0.5]]}}, "notes_on_the_results": {"notes": ["No lower state came from starting with parallel spins."]}, "run_times": {"relaxation_and_ground_state": ["The learned potential PET-OMat, first guess at the structure, which DFT may not use (11 atoms): 11 s on 4 vCPUs (Intel Xeon).", "r²SCAN single point, 2 runs (11 atoms): 12 s (120 k-points, spin-polarised) and 14 s (495 k-points, light settings) on 4 vCPUs (AMD EPYC).", "r²SCAN single point, 3 runs (11 atoms): from 7 s (1,040 k-points) to 8 s (495 k-points, spin-polarised, light settings) on 16 vCPUs (AMD EPYC), summing to 22 s.", "r²SCAN relaxation, 2 runs (11 atoms): 9 s (560 k-points, 5 steps) and 12 s (1,040 k-points, 4 steps) on 16 vCPUs (AMD EPYC).", "r²SCAN single point with band energies (11 atoms, 585 k-points, bands at 463 k-points): 8 s on 16 vCPUs (AMD EPYC).", "Together these used 16 vCPU-minutes."]}}